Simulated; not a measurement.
{"formula": "TlYZnSe3", "space_group": "Cmcm", "property": "spin–orbit splittings at the band edges", "method": {"name": "r²SCAN with spin–orbit coupling", "program": "dft", "known_error": "In our tests on 11 semiconductors with no atom heavier than tellurium, r²SCAN's split-off energies were typically 5% under the measured ones (in Carrier and Wei, arXiv:cond-mat/0403409), while its gaps are usually too narrow, and its spin splittings have had only one test against measurement (Sakano et al., arXiv:1205.3005)."}, "notes": ["The bands, and so the gap, were made self-consistent with spin–orbit coupling, with no atom moved.", "The crystal has an inversion, which with time reversal keeps every level twofold, so no band's spins are split.", "Coordinates of k are in the reciprocal axes of the conventional cell.", "The remaining notes are on the crystal's structure and ground state.", "The gap in r²SCAN+rVV10 is typically 20 to 30% too narrow, by our tests.", "With spin–orbit coupling a gap in r²SCAN+rVV10 is usually too narrow, so it needn't be nearer the real one than the gap without."], "structure": {"cell": {"a": 4.083, "b": 14.371, "c": 10.844}, "sites": [["Tl", "4c", 0, 0.2516, 0.25], ["Y", "4a", 0, 0, 0], ["Zn", "4c", 0, 0.5397, 0.25], ["Se", "4c", 0, 0.9349, 0.25], ["Se", "8f", 0, 0.3687, 0.5618]], "relaxed_in": "r²SCAN+rVV10", "starting_structure": "a calculated one from the Alexandria database"}, "values": {"r²SCAN_gap_without_the_coupling_eV": 2.37, "r²SCAN_gap_with_the_coupling_eV": 2.2, "valence_top_at": "near k = (0, 0.67, 0)", "conduction_bottom_at": "near k = (0.42, 1, 0.5)", "valence_spin_splitting_meV": 0, "valence_spin_splitting_coefficient_α_eV_Å": 0, "conduction_spin_splitting_meV": 0, "conduction_spin_splitting_coefficient_α_eV_Å": 0}, "ground_state": {"method": "r²SCAN+rVV10", "program": "dft", "energy_above_hull_meV_per_atom": 31, "magnetic_order": "none"}, "notes_on_the_results": {"notes": ["Without the coupling, the conduction edge at the zone-boundary point k = (0, 1, 0) has three levels within 241 meV. With it, the second pair of levels there lies 145 meV higher than the first, and the third 281 meV higher. The closest fit to one threefold level has a split-off energy of 147 meV, with the reverse of the coupling's sign in p orbitals. That doesn't count as a value, since the fit misses one of the levels by 32 meV.", "Without the coupling, the valence edge isn't a threefold level that lies clear of the other bands, so it gets no split-off energy."]}, "run_times": {"this_property": ["r²SCAN single point, 2 runs (12 atoms): 15 s (48 k-points) and 27 s (144 k-points) on 4 vCPUs (Intel Xeon).", "r²SCAN single point with band energies (12 atoms, 48 k-points, bands at 52 k-points): 14 s on 16 vCPUs (Intel Xeon).", "r²SCAN single point with band energies, 2 runs (12 atoms, 48 k-points): 19 s (bands at 18 k-points) and 21 s (bands at 16 k-points) on 4 vCPUs (Intel Xeon).", "r²SCAN+SOC single point with band energies (12 atoms, 48 k-points, with a search for the band edges over many further k-points): 54 s on 16 vCPUs (Intel Xeon).", "Together these used 24 vCPU-minutes."]}}